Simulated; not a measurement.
{"material": "amorphous In₉₀Zn₁₀ oxide", "family": "amorphous oxide semiconductors", "design": {"base": "In", "second": "Zn", "second_percent": 10, "third": null, "third_percent": 0, "fourth": null, "fourth_percent": 0}, "nominal_atomic_percent": {"In": 36.73, "O": 59.18, "Zn": 4.08}, "method": "One cell of this glass, which learned potentials quenched from the melt and DFT then relaxed. One cell's values scatter about the glass's. Springs kept the hot anions from pairing. So fast a quench leaves more disorder than a real glass has, and the composition may really crystallise or unmix. VASP then calculated the cells in r²SCAN+rVV10 at one k-point, without spin. A cell counts as relaxed if no force is over 0.15 eV/Å. A learned potential proposes how the ions follow a strain or a field, and directions in which it slides are pinned. That can leave one cell's modulus a fifth too high. The moduli are Voigt's averages, an upper bound. Neighbours are counted within 1.32 times the cation's usual distance to its three nearest anions, and their means are over the cations. The mean bond length averages each kind of bond's median. The formation energy is from the elements' crystals and molecules, whose runs had their own cutoff and k-meshes, with no correction. The electrons' responses are plain r²SCAN's. ε∞ is from our DFT code, by perturbation theory on a 3×3×3 mesh, with the cells as VASP had relaxed them. The ions' part of κ is VASP's, with Born charges from a finite field at one k-point. The spectrum is VASP's, of independent electrons on a 3×3×3 mesh, with the empty bands raised by HSE06's shift. Tauc's line is fitted where α is 30,000 to 200,000 per cm, and no gap is given where it ends well below the cells' lowest transitions. The index is at 633 nm, from our DFT code's ε∞, with that spectrum's dispersion.", "check_against_measurements": {"summary": "Against measurements on dense films and bulk glasses of oxides and oxynitrides, this method's mean error, and its root-mean-square error in a change, were: density 1% low and 5% (45 cases); Young's modulus 18% low and 21% (29 cases); index 1% high and 3% (34 cases); dielectric constant κ 3% low and 37% (76 cases); Tauc gap 13% low and 23% (31 cases, and 1 with no value). Over amorphous materials of all sorts, they were 1% high and 2% for 50 bond lengths, and 1% high and 13% for 53 coordination numbers. No formation energy or thermal conductivity was compared. Those cases had ε∞ from VASP's finite field at one k-point, so the index and κ with our DFT code's ε∞ haven't been compared with measurements.", "properties": {"density": {"bar": "met", "least_change_taken_as_resolved": "12%"}, "Young's modulus": {"bar": "missed, with an error in a change of 21% (23% among films), against a bar of 11% and 64% for predicting no change", "least_change_taken_as_resolved": "26%"}, "refractive index": {"bar": "missed, with an error in a change of 4.1% among films, against a bar of 3.5% and 19% for predicting no change", "least_change_taken_as_resolved": "7%"}, "dielectric constant κ": {"bar": "missed, with an error in a change of 37% (45% among films), against a bar of 15% and 90% for predicting no change", "least_change_taken_as_resolved": "57%"}, "mean bond length": {"bar": "missed, with an error in a change of 2.7% among films, against a bar of 2% and 22% for predicting no change", "least_change_taken_as_resolved": "4%"}, "mean coordination number": {"bar": "missed, with an error in a change of 13% (15% among films), against a bar of 10% and 69% for predicting no change", "least_change_taken_as_resolved": "17%"}}}, "atoms_in_the_cell": {"In": 36, "O": 58, "Zn": 4}, "density_g_per_cm3": 6.478, "youngs_modulus_gpa": 83.577, "mean_coordination": 5.425, "mean_bond_length_angstrom": 2.144, "formation_energy_ev_per_atom": -1.706, "static_dielectric_constant": 13.899, "refractive_index": 2.188, "bulk_modulus_gpa": 98.132, "shear_modulus_gpa": 30.771, "electronic_dielectric_constant": 4.43, "hse06_gap_between_levels_at_gamma_ev": 1.87, "failures": [], "structure_from_the_learned_potential": {"cubic_cell_side_angstrom": 11.11, "positions_angstrom": {"In": [[0.949, 10.048, 0.376], [10.935, 6.525, 2.078], [8.662, 3.913, 7.257], [0.646, 7.666, 4.974], [6.981, 10.051, 1.754], [3.484, 10.153, 5.367], [2.43, 6.186, 7.823], [5.807, 5.443, 9.228], [0.367, 7.544, 10.014], [7.445, 2.565, 1.993], [6.307, 10.911, 4.813], [6.434, 4.096, 4.453], [5.647, 8.13, 7.602], [3.135, 5.481, 4.057], [5.96, 1.948, 7.525], [9.33, 7.173, 7.886], [0.455, 9.575, 7.745], [1.668, 3.557, 2.322], [4.694, 3.653, 0.947], [9.247, 9.583, 4.781], [3.142, 2.799, 8.924], [8.935, 5.864, 4.048], [0.409, 4.508, 5.724], [9.025, 10.736, 9.533], [0.413, 4.518, 9.724], [1.009, 0.298, 3.541], [3.322, 10.667, 8.625], [4.908, 8.566, 11.106], [7.736, 2.921, 10.034], [3.343, 2.433, 5.638], [10.859, 2.11, 0.439], [0.218, 1.973, 7.99], [4.058, 0.505, 2.29], [9.007, 1.731, 4.969], [6.0, 7.848, 3.917], [2.854, 8.537, 2.718]], "O": [[10.168, 0.191, 4.062], [1.329, 4.244, 7.762], [4.533, 1.131, 9.175], [8.105, 0.019, 5.783], [7.008, 6.124, 4.65], [4.544, 9.961, 3.513], [4.451, 6.448, 7.894], [4.457, 3.885, 4.498], [0.082, 8.194, 0.804], [8.828, 6.093, 1.878], [7.304, 2.792, 6.004], [4.962, 9.363, 9.139], [2.535, 9.568, 7.065], [10.324, 2.79, 6.223], [2.122, 10.542, 1.95], [7.424, 1.096, 8.928], [5.131, 6.509, 10.934], [6.864, 3.826, 8.348], [1.903, 3.639, 4.49], [0.431, 1.942, 2.352], [1.568, 6.904, 3.136], [4.077, 7.276, 3.925], [8.987, 2.93, 0.616], [7.558, 10.396, 10.954], [4.909, 0.73, 6.059], [7.254, 6.986, 8.178], [4.171, 4.15, 10.109], [3.318, 2.259, 1.618], [2.995, 8.135, 0.702], [9.985, 7.781, 3.806], [4.31, 3.285, 7.258], [2.836, 0.872, 4.33], [0.227, 4.555, 0.842], [3.158, 4.978, 1.872], [10.378, 0.168, 7.967], [9.573, 5.589, 6.427], [10.008, 5.995, 9.732], [6.226, 2.208, 0.309], [6.502, 0.834, 2.894], [0.73, 7.424, 7.957], [1.659, 9.424, 4.383], [2.19, 1.406, 7.511], [9.756, 3.204, 8.961], [9.875, 8.827, 9.115], [6.227, 4.372, 2.225], [1.909, 6.041, 9.958], [1.646, 9.801, 9.59], [7.454, 9.389, 3.705], [6.255, 8.007, 1.728], [5.057, 10.542, 0.764], [1.16, 2.516, 9.982], [8.352, 3.312, 3.706], [5.515, 9.038, 5.779], [10.28, 8.619, 6.301], [1.874, 6.159, 5.76], [10.803, 5.103, 3.834], [7.325, 4.96, 10.731], [10.444, 0.16, 11.08]], "Zn": [[6.758, 6.117, 1.179], [9.167, 5.092, 0.256], [5.981, 0.449, 10.381], [3.19, 6.171, 0.295]]}}, "structure_relaxed_by_dft": {"cubic_cell_side_angstrom": 11.092, "positions_angstrom": {"In": [[0.934, 10.045, 0.388], [10.92, 6.525, 2.068], [8.647, 3.904, 7.246], [0.644, 7.652, 4.97], [6.97, 10.04, 1.754], [3.475, 10.142, 5.366], [2.434, 6.175, 7.801], [5.796, 5.432, 9.207], [0.385, 7.553, 9.989], [7.435, 2.586, 2.005], [6.301, 10.891, 4.816], [6.411, 4.092, 4.47], [5.64, 8.122, 7.59], [3.126, 5.478, 4.042], [5.943, 1.943, 7.525], [9.322, 7.159, 7.871], [0.458, 9.564, 7.718], [1.637, 3.565, 2.328], [4.682, 3.66, 0.949], [9.23, 9.553, 4.763], [3.135, 2.789, 8.918], [8.928, 5.787, 4.018], [0.407, 4.496, 5.708], [9.005, 10.715, 9.51], [0.419, 4.513, 9.702], [1.0, 0.306, 3.542], [3.314, 10.645, 8.62], [4.907, 8.555, 0.001], [7.72, 2.913, 10.028], [3.331, 2.431, 5.636], [10.836, 2.117, 0.428], [0.223, 1.973, 7.969], [4.05, 0.523, 2.294], [8.978, 1.719, 4.963], [6.001, 7.826, 3.912], [2.851, 8.538, 2.712]], "O": [[10.133, 0.188, 4.038], [1.328, 4.221, 7.74], [4.523, 1.129, 9.167], [8.098, 11.091, 5.791], [7.01, 6.111, 4.65], [4.542, 9.951, 3.509], [4.452, 6.436, 7.862], [4.44, 3.886, 4.506], [0.056, 8.192, 0.801], [8.81, 6.072, 1.867], [7.282, 2.77, 5.993], [4.955, 9.349, 9.128], [2.544, 9.523, 7.062], [10.3, 2.777, 6.213], [2.121, 10.536, 1.951], [7.417, 1.087, 8.915], [5.114, 6.502, 10.904], [6.851, 3.816, 8.331], [1.894, 3.614, 4.489], [0.422, 1.932, 2.34], [1.571, 6.908, 3.126], [4.076, 7.267, 3.908], [8.968, 2.926, 0.629], [7.547, 10.339, 10.931], [4.895, 0.726, 6.063], [7.248, 6.967, 8.156], [4.171, 4.146, 10.089], [3.304, 2.271, 1.624], [2.983, 8.135, 0.693], [9.957, 7.739, 3.804], [4.299, 3.287, 7.257], [2.831, 0.873, 4.323], [0.227, 4.555, 0.823], [3.143, 4.975, 1.869], [10.365, 0.173, 7.95], [9.571, 5.569, 6.403], [10.002, 5.994, 9.699], [6.211, 2.204, 0.319], [6.514, 0.852, 2.908], [0.729, 7.407, 7.921], [1.644, 9.422, 4.394], [2.191, 1.373, 7.49], [9.743, 3.202, 8.96], [9.86, 8.818, 9.097], [6.208, 4.371, 2.24], [1.912, 6.035, 9.927], [1.635, 9.778, 9.581], [7.443, 9.375, 3.696], [6.243, 7.989, 1.729], [5.044, 10.527, 0.777], [1.175, 2.506, 9.962], [8.356, 3.349, 3.721], [5.511, 9.021, 5.769], [10.252, 8.604, 6.293], [1.876, 6.142, 5.744], [10.818, 5.059, 3.787], [7.306, 4.949, 10.712], [10.415, 0.17, 11.046]], "Zn": [[6.754, 6.117, 1.174], [9.16, 5.095, 0.232], [5.974, 0.441, 10.37], [3.177, 6.167, 0.296]]}}, "run_times": ["melt and quench on the learned potential PET-MAD-S 1.6 (98 atoms): 2,167 s on 16 vCPUs (Intel Xeon).", "r²SCAN response to a field in our DFT code, 4 runs (98 atoms): 26 to 30 s each on one H100."]}